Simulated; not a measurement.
{"film": "Ru", "face": "Ru(0001)", "precursor": "Ru(acac)2(CO)2", "co_reactants": ["N2H4"], "abbreviations": {"Hacac": "acetylacetone (enol), C5H8O2", "acac": "acetylacetonate, C5H7O2"}, "about": "A calculated cycle of thermal atomic layer deposition (ALD), in growth on one face of the film itself, so it says nothing of nucleation on another material. Its values are calculated, and use a measurement only where they say so. The precursor and the process may never have been tried, and volatility wasn't calculated. * marks an adsorbed species, (g) a gas and (s) a solid. Formulas show which atoms are joined, and no multiple bonds.", "caveat": "In rev-vdW-DF2's tests of this slab with Cl, CO and an adatom, a finer k-mesh than the energies' moved an energy of adsorption by up to 0.01 eV (0.5%), a wider cell (where the site was the same) by 0.01 eV (0.6%), and more held layers by 0.07 eV (3.3%), where the percentages are of those energies' mean size.", "series": ["Thermal ALD on Ru(0001) with N2H4, in which the metal's precursor changes", "Thermal ALD on Ru(0001) from Ru(acac)2(CO)2, in which the co-reactant changes", "Thermal ALD from Ru(acac)2(CO)2 and N2H4, in which the film or its face changes"], "conditions": "Ru(acac)2(CO)2 at 10 Pa for 2 s, then N2H4 at 100 Pa for 10 s, each followed by 5 s in vacuum.", "method": {"slab": "The slab was cut from the crystal at rev-vdW-DF2's lattice (a = 2.711, c = 4.276 Å), and is 6.4 Å thick, with its lowest 50% of atoms held.", "dft": "Plane-wave PAW DFT in our DFT code. Each adsorbed fragment and each step was calculated alone on a slab about 11 to 14 Å wide. Learned potentials proposed poses and paths, and rev-vdW-DF2 gave the structures and the adsorbates' harmonic vibrations. r²SCAN+rVV10, optB88-vdW and RPBE are single points on those. optB88-vdW is close kin to rev-vdW-DF2, so their agreement shows little. RPBE has no dispersion, and can leave a molecule unbound on those structures, which acts as a false barrier to its landing, so its kinetics means little for bulky precursors.", "network": "The steps were listed by rule: the loss of each ligand, the scissions of small fragments, chosen transfers of H and of ligands, and the ways to volatile products. A step outside that list may be faster. A metal complex or silane that any of our cycles doses is taken only in the pose in which it lands, even where a step makes it on the face. Some have a form that is lower by 0.2 to about 2 eV, so such a step can be far too slow. A larger ligand breaks down only by the one or two routes that a rough search with the learned potential PET-MAD found easiest, and takes H in one order. That choice matters: for one Ru precursor, adding other cycles' carbon fragments cut the growth 7 to 600 times, and the precursor's own deposition thousands of times.", "rates": "Harmonic transition-state theory, on the adsorbates' own modes less a saddle's lowest, with those under 50 cm⁻¹ raised to that, and ideal gases with their full entropy. There's no tunnelling, and equivalent paths count once. Diffusion and a molecule's landing in its adsorbed state are assumed to have no barrier. An atom joins or leaves a solid, with no barrier, as a bare adatom. On a flat face a lone one usually lies well above the solid, so the last ligand may leave more easily at a real step or island. A metal atom can also do so with one of the face's O, as at a kink, and in a further run with one halogen. Either can give etching, which may or may not be real. Where DFT's layers of a compound film's own elements, or of Al or Zn, gather into islands, atoms also pass straight between those and the solids, which can speed etching as well as growth, though a step's values are a lone adatom's. Other atoms first have to leave theirs.", "simulation": "Our own mean-field rate equations, with 15 sites a nm² and nothing fitted to measurements, ran from the clean face for up to 100 cycles. Residues can go on building up for thousands, so even a growth that isn't marked as still changing may later fall, or stop. By-products never return, one with a metal, Si or B but no C or H leaves no faster than its vapour pressure in that functional allows (where it isn't also a reactant, and the calculated solids and 100 Pa of O2 can make it up; RPBE's is often many powers of ten above the others', and can give false etching), and the face keeps its structure. In a cycle, residues stay on top and block the face, and a solid that their chemical potentials favour is only noted. The precursor was also run by itself, on the steps that all its cycles on this face share, and once more with its metal's carbides, nitrides, oxides and phosphides free to grow and one atomic layer of the film within reach. Any carbon of its own can also become graphite, with no barrier, in a third such run, and in no other. In those three its own O, and its N except on a nitride, are crowded as its other fragments are. No other solid has a surface of its own, so the model can miss the growth of an oxide that ends a real window. The cycles ended sooner only where they repeated exactly, or were very slow to integrate. Any others are marked as still changing if their deposit varied by over 5% plus 0.005 atoms a nm² in the last 30, unless they swing. A swing's mean can depend on the time steps. Bare foreign adatoms that are under 1e-20 a site name no solid, unless the face also holds islands of them, or bare carbon chains.", "crowding": "A fragment's binding weakens as in DFT's layers of it, or of one with the same two or more atoms other than H, and steeply beyond the densest, which a small cell can make too sharp for a large ligand. Any other, and NH3, is raised by the layer's spreading pressure times its van der Waals footprint, and if it's volatile by at most its binding. Any attraction in DFT's layers is left out, unless single atoms gather into islands. A gas with a calculated vapour pressure counts as volatile above 1e-4 Pa, a sharp switch that can itself start or stop the growth. Only this cycle's own layers lend their curves, so another cycle on this face may crowd the same fragment differently. A molecule that may lie on top of the layer takes almost no room, so one that evaporates slowly can pile up past a layer. A metal complex's saddle is raised as its reactants are, and any other by the mean of its two sides. There are no hydrogen bonds between unlike species, so NH3 and H2O are hindered too much. In 5678 of our rev-vdW-DF2 calculations of a fragment or a saddle in a layer of another, made after this rule was chosen, the mean rise was 0.52 eV, and 0.80 eV by this rule, whose mean error was 0.50 eV (77% of the rises' mean size). 40% of those layers were of O, CO, Cl or F, and 75% on pure metals. A full layer can jam, since a step's products need their whole size in it, which can give a false lack of growth. Growth can be very sensitive to those sizes: making one residue 7% smaller cut one cycle's a hundredfold, and giving fragments that differ only in H their own sizes, in place of one, moved some onsets by over 200 K, in several functionals alike. The model also assumes that H crowds only H, that bare metal atoms crowd only each other, that a co-reactant's own O, N, halogen, Si, B, Al or Zn species crowd only each other (but for O beside a halide or oxide precursor), and that all the rest crowd each other. In DFT's layers those groups do crowd each other. The assumption stands in for a real layer's defects and for reactions on top of it, so the groups' amounts can add up to more than a real face holds. One further run has a single group. Where a layer was calculated in two cells, and its lone fragment binds more strongly in the wider one than in the narrower, that gain is left out, as is any smaller repulsion."}, "checks_against_measurements": ["This model missed our pass mark against published processes (70% of each outcome right, and temperatures within 50 K, better than guessing their median and 75% in order). So did an earlier version, whose cases guided its changes. It ran at its own doses, on flat faces, and is fitted to no case, but wasn't built blind to any. Growth counted, self-limited or not, at any temperature that the paper tried, unless one foreign solid stayed favoured. The figures are rev-vdW-DF2's. Its new cases are too few for a pass. Of 6 processes that grew the metal, it grew it in 3, but all of those are just old cases with one more dose. In 6 that grew an oxide or a nitride, it grew no metal, but nothing else either. For 7 precursors, its temperatures of decomposition were a mean 219 K from the published ones (42% of the absolute temperature; +162 K with its sign), or 120 K (23%; +40 K) if their carbon can become graphite, against 85 K for guessing their median. Many of the published ones are only upper bounds, and one is disputed. On the old cases, which are no test of the changes, it grew the metal in 19 of the 24 that did (RPBE in 4, and rev-vdW-DF2 in 2 if every adsorbate crowds every other), and wrongly in 3 of the 11 that didn't. It was off by 78 K (16%; +58 K) in 18 lowest reported temperatures of growth, against 47 K for guessing, and by 267 K (50%; +255 K) in 8 of decomposition, or 126 K (24%; +37 K) with graphite, against 86 K. Temperatures outside 50 to 650 °C count as those ends, and without graphite 9 of the 15 precursors didn't decompose below 650 °C. Most of the processes that grew the metal burn the ligands of Ru, Rh or Ir, and none confirms the model's growth from a chloride, or of a silicide or an aluminide.", "Against the tabulated enthalpies of 26 whole reactions of 12 precursors (halides, carbonyls and RuO₄), for each molecule of precursor, the mean absolute error was 1.57 eV (47% of the mean size) in rev-vdW-DF2, 1.59 (47%) in r²SCAN+rVV10, 1.94 (57%) in optB88-vdW and 1.76 (52%) in RPBE. Every one was too far uphill in every method, so the methods' spread doesn't show this error. VASP repeated three of them in all but RPBE, and was a further 0.05 to 0.36 eV uphill (2% to 13% of the error). In rev-vdW-DF2, 93 differences between them of over 0.3 eV (5.1 on average) were 15% off, and 95% had the right sign. So rev-vdW-DF2 missed our pass mark (0.5 eV and 15%). For 3 that burn two precursors' ligands, the mean absolute error was 5.53 eV (8.9% of the mean size) in rev-vdW-DF2, 4.46 (7.1%) in r²SCAN+rVV10, 5.67 (9.1%) in optB88-vdW and 4.88 (7.8%) in RPBE. So rev-vdW-DF2 missed our pass mark (the same).", "Against 15 barriers of small molecules on Ru, Rh, Ir and NiAl, derived from measurements (three are those of functionals that match molecular beams, one of them RPBE), the mean absolute error was 0.41 eV (46% of the mean size) in rev-vdW-DF2, 0.50 (55%) in r²SCAN+rVV10, 0.35 (39%) in optB88-vdW and 0.16 (18%) in RPBE. On average rev-vdW-DF2 put the 7 from the gas 0.56 eV (77%) too low, the 5 splittings on the surface 0.29 eV (31%) too low and the 3 recombinations 0.28 eV (22%) too high. In rev-vdW-DF2, 29 differences between them of over 0.2 eV (0.87 on average) were 58% off, and 86% had the right sign. So rev-vdW-DF2 missed our pass mark (0.2 eV and 25%, with differences under 50% off and 85% right in sign). RPBE met it. Trends between faces are barely tested. No measured case had a halogen, a precursor or a large ligand, or was on Mo or a silicide.", "Against 9 binding energies of H, O and small molecules on Ru, Rh and Ir, derived from measurements, the mean absolute error was 0.33 eV (29% of the mean size) in rev-vdW-DF2, 0.49 (43%) in r²SCAN+rVV10, 0.33 (29%) in optB88-vdW and 0.29 (25%) in RPBE. In rev-vdW-DF2, all of them were too strong. RPBE's error is mostly that of NH₃ and two alkanes, which it binds too weakly or not at all. In rev-vdW-DF2, 7 differences between them of over 0.2 eV (0.61 on average) were 25% off, and 100% had the right sign. So rev-vdW-DF2 missed our pass mark (0.2 eV and 25%, with differences under 50% off and 85% right in sign). Trends between faces are barely tested. No measured case had a halogen, a precursor or a large ligand, or was on Mo or a compound."], "this_network": {"fragments": 72, "steps": {"with a saddle": 111, "with no saddle on their lowest proposed path": 3, "with an estimated top": 1}, "layers": 17}, "how_steps_are_given": "Each functional's list is the reaction energy and the barrier (electronic, in eV), and log10 of the rate constant per second at 200, 300 and 400 °C. All are for the bare face, and count from reactants that lie apart, so crowding changes them. A rate is the constant times each reactant's coverage, and a landing's is for one site at its dose's pressure. The bonds and the prefactor are rev-vdW-DF2's, and the prefactor goes with the electronic barrier at 300 °C. The lists of fastest steps rank only scissions, chosen transfers and desorption, and not additions or most other reverse steps, which may be faster.", "cycle": {"simulation": "rev-vdW-DF2's at 350 °C", "outcome": "self-limited growth", "its last cycle's balance for each Ru atom, to two figures, without traces but with side reactions, which an endless supply of gas can make huge": "Ru(acac)2(CO)2(g) + 22 N2H4(g) → Ru(s) + 2.1 NHNH(g) + 6 HCN(g) + 6 CO(g) + 45 H2(g) + 16 N2(g)", "route": "One closed route along that cycle's net flows, for one unit of Ru. Others run beside it, so its net reaction needn't be the balance.", "net": {"reaction": "Ru(acac)2(CO)2(g) + 3 N2H4(g) → Ru(s) + 6 HCN(g) + 6 CO(g) + 10 H2(g)", "electronic energy, and free energy at 200, 300 and 400 °C with each gas at 1 bar, in eV": {"rev-vdW-DF2": [15.67, 0.49, -2.05, -4.61], "r²SCAN+rVV10": [17.59, 2.41, -0.14, -2.7], "optB88-vdW": [14.94, -0.24, -2.79, -5.35], "RPBE": [13.02, -2.17, -4.71, -7.27]}, "agreement": "The functionals agree on the sign at 300 °C, where they differ by up to 4.57 eV, or 189% of its mean size.", "by_other_methods": {"about": "Enthalpy at 298 K, partly from measurement. The gases and the solid's free atoms are in each method, in Gaussians, with rev-vdW-DF2's vibrations. The atoms condense by their elements' measured enthalpies of sublimation (CRC Handbook, 2000), and a compound forms from its elements in rev-vdW-DF2. It has no spin–orbit coupling, whose lowering of a heavy atom would put deposition further downhill. No rate or simulation uses it. Against the tabulated enthalpies of 12 reductions of gaseous halides and oxides by H₂, the mean absolute error was 0.46 eV (20% of the mean size) in ωB97M-V, 0.55 (23%) in ωB97M(2) and 0.35 (15%) in CCSD(T). So ωB97M-V missed our pass mark (0.5 eV and 15%). On the 26 reactions by which the slabs' methods were checked, the mean absolute error was 0.72 eV (21% of the mean size) in ωB97M-V, 0.85 (25%) in ωB97M(2) and 0.32 (9.4%) in CCSD(T). On the 3 that burn ligands, the mean absolute error was 1.68 eV (2.7% of the mean size) in ωB97M-V, 1.68 (2.7%) in ωB97M(2) and 0.32 (2.1%) in CCSD(T) (on the 1 that gave a value). No scored case had Rh or Ir.", "enthalpy_at_25_°C_eV": {"CCSD(T)": 9.43, "ωB97M-V": 10.48, "ωB97M(2)": 10.38}}}, "doses": [{"dose": "Ru(acac)2(CO)2", "sum": "Ru(acac)2(CO)2(g) + 4 N* → Ru(s) + 4 HCN(g) + 6 CO(g) + 5 H2(g) + C2*", "steps": [{"step": "Ru(acac)2(CO)2(g) → Ru(acac)2(CO)2*", "rev-vdW-DF2": [-2.88, 0.0, 3.6, 3.6, 3.6], "r²SCAN+rVV10": [-3.7, 0.0, 3.6, 3.6, 3.6], "optB88-vdW": [-2.76, 0.0, 3.6, 3.6, 3.6], "RPBE": [0.52, 0.52, -9.6, -8.7, -8.1]}, {"step": "Ru(acac)2(CO)2* → Ru(CH3C(O)CHC(CH2)O)(acac)(CO)2* + H*", "rev-vdW-DF2": [-1.63, 0.04, 13.0, 13.1, 13.1], "r²SCAN+rVV10": [-1.8, 0.05, 13.0, 13.1, 13.1], "optB88-vdW": [-1.52, 0.07, 13.0, 13.0, 13.0], "RPBE": [-0.78, 0.06, 13.0, 13.0, 13.1], "bonds_at_the_saddle": "C–H 1.41 Å", "log10_prefactor": 13.4}, {"step": "Ru(CH3C(O)CHC(CH2)O)(acac)(CO)2* → Ru(acac)(CO)2* + CH3C(O)CHC(CH2)O*", "note": "Its lowest proposed path had no saddle. Any further barrier is the height of a pose on that path over the lowest one.", "rev-vdW-DF2": [-0.63, 0.51, 7.4, 8.4, 9.0], "r²SCAN+rVV10": [-0.58, 0.58, 6.7, 7.7, 8.5], "optB88-vdW": [-0.45, 0.52, 7.3, 8.3, 8.9], "RPBE": [-0.52, 0.57, 6.7, 7.8, 8.5], "log10_prefactor": 12.8}, {"step": "Ru(acac)(CO)2* → Ru(acac)(CO)* + CO*", "rev-vdW-DF2": [0.14, 0.37, 10.6, 11.3, 11.9], "r²SCAN+rVV10": [0.18, 0.37, 10.5, 11.3, 11.8], "optB88-vdW": [-0.04, 0.27, 11.5, 12.1, 12.5], "RPBE": [-0.89, 0.07, 13.0, 13.1, 13.1], "bonds_at_the_saddle": "Ru–C 2.89 Å", "log10_prefactor": 14.5}, {"step": "Ru(acac)(CO)* → Ru(acac)* + CO*", "rev-vdW-DF2": [0.16, 0.18, 10.5, 10.7, 10.9], "r²SCAN+rVV10": [0.18, 0.18, 11.6, 11.6, 11.6], "optB88-vdW": [0.14, 0.27, 9.5, 9.9, 10.2], "RPBE": [0.0, 0.83, 3.6, 5.0, 6.0], "bonds_at_the_saddle": "Ru–C 2.34 Å", "log10_prefactor": 12.3}, {"step": "Ru(acac)* → Ru(CH3C(O)CHC(CH2)O)* + H*", "rev-vdW-DF2": [-0.72, 0.23, 10.7, 10.9, 11.0], "r²SCAN+rVV10": [-0.91, 0.08, 12.4, 12.2, 12.1], "optB88-vdW": [-0.56, 0.43, 8.6, 9.2, 9.5], "RPBE": [0.11, 1.06, 1.9, 3.6, 4.8], "bonds_at_the_saddle": "C–H 1.39 Å", "log10_prefactor": 12.9}, {"step": "Ru(CH3C(O)CHC(CH2)O)* → Ru* + CH3C(O)CHC(CH2)O*", "rev-vdW-DF2": [-0.05, 0.51, 7.1, 8.0, 8.7], "r²SCAN+rVV10": [-0.1, 0.51, 7.1, 8.0, 8.7], "optB88-vdW": [0.04, 0.51, 7.1, 8.0, 8.7], "RPBE": [0.18, 0.55, 6.7, 7.7, 8.4], "bonds_at_the_saddle": "Ru–O 2.33 Å", "log10_prefactor": 12.5}, {"step": "CH3C(O)CHC(CH2)O* → CH2C(O)CHC(CH2)O* + H*", "times": "2", "rev-vdW-DF2": [-0.6, 0.17, 11.9, 12.1, 12.2], "r²SCAN+rVV10": [-0.65, 0.18, 11.8, 12.0, 12.1], "optB88-vdW": [-0.53, 0.25, 11.0, 11.3, 11.5], "RPBE": [-0.47, 0.27, 10.9, 11.2, 11.4], "bonds_at_the_saddle": "C–H 1.44 Å", "log10_prefactor": 13.5}, {"step": "CH2C(O)CHC(CH2)O* → CH2C(O)CHC(CH)O* + H*", "times": "2", "rev-vdW-DF2": [0.43, 0.96, 4.6, 6.2, 7.2], "r²SCAN+rVV10": [0.42, 0.98, 4.4, 6.0, 7.1], "optB88-vdW": [0.56, 1.09, 3.3, 5.0, 6.3], "RPBE": [0.59, 1.13, 2.9, 4.7, 6.0], "bonds_at_the_saddle": "C–H 1.65 Å", "log10_prefactor": 14.6}, {"step": "CH2C(O)CHC(CH)O* → CH2C(O)CHC(C)O* + H*", "times": "2", "rev-vdW-DF2": [-0.2, 0.45, 9.4, 10.1, 10.6], "r²SCAN+rVV10": [-0.29, 0.41, 9.9, 10.5, 10.9], "optB88-vdW": [-0.16, 0.5, 8.9, 9.7, 10.2], "RPBE": [-0.2, 0.45, 9.4, 10.1, 10.5], "bonds_at_the_saddle": "C–H 1.62 Å", "log10_prefactor": 14.0}, {"step": "CH2C(O)CHC(C)O* → CH2C(CH)O* + CCO*", "times": "2", "rev-vdW-DF2": [0.13, 0.92, 5.1, 6.7, 7.9], "r²SCAN+rVV10": [0.21, 1.06, 3.6, 5.5, 6.9], "optB88-vdW": [0.12, 0.91, 5.2, 6.8, 8.0], "RPBE": [-0.25, 0.66, 7.9, 9.1, 9.9], "bonds_at_the_saddle": "C–C 1.93 Å", "log10_prefactor": 14.9}, {"step": "CH2C(CH)O* → CH2C(C)O* + H*", "times": "2", "rev-vdW-DF2": [-0.27, 0.37, 10.2, 10.7, 11.1], "r²SCAN+rVV10": [-0.33, 0.36, 10.3, 10.8, 11.2], "optB88-vdW": [-0.23, 0.41, 9.7, 10.3, 10.8], "RPBE": [-0.22, 0.41, 9.7, 10.3, 10.8], "bonds_at_the_saddle": "C–H 1.61 Å", "log10_prefactor": 14.0}, {"step": "CH2C(C)O* → CCO* + CH2*", "times": "2", "rev-vdW-DF2": [-0.27, 0.54, 8.8, 9.7, 10.3], "r²SCAN+rVV10": [-0.24, 0.63, 7.9, 9.0, 9.7], "optB88-vdW": [-0.24, 0.61, 8.1, 9.1, 9.8], "RPBE": [-0.49, 0.41, 10.3, 10.9, 11.3], "bonds_at_the_saddle": "C–C 1.91 Å", "log10_prefactor": 14.5}, {"step": "CCO* → CO* + C*", "times": "4", "rev-vdW-DF2": [-0.63, 0.38, 9.0, 9.6, 10.0], "r²SCAN+rVV10": [-0.81, 0.31, 9.7, 10.2, 10.6], "optB88-vdW": [-0.62, 0.43, 8.4, 9.2, 9.7], "RPBE": [-0.59, 0.44, 8.4, 9.1, 9.6], "bonds_at_the_saddle": "C–C 1.76 Å", "log10_prefactor": 13.0}, {"step": "CO* → CO(g)", "times": "6", "rev-vdW-DF2": [2.03, 2.03, -5.3, -1.7, 0.8], "r²SCAN+rVV10": [2.22, 2.22, -7.3, -3.4, -0.6], "optB88-vdW": [1.99, 1.99, -4.8, -1.3, 1.1], "RPBE": [1.65, 1.65, -1.2, 1.7, 3.7], "log10_prefactor": 16.2}, {"step": "CH2* → CH* + H*", "times": "2", "rev-vdW-DF2": [-0.59, 0.07, 12.9, 12.9, 13.0], "r²SCAN+rVV10": [-0.65, 0.06, 13.0, 13.0, 13.0], "optB88-vdW": [-0.57, 0.08, 12.7, 12.8, 12.8], "RPBE": [-0.55, 0.07, 12.8, 12.9, 12.9], "bonds_at_the_saddle": "C–H 1.50 Å", "log10_prefactor": 13.5}, {"step": "2 CH* → C2H2*", "rev-vdW-DF2": [0.42, 1.22, -0.2, 2.1, 3.7], "r²SCAN+rVV10": [0.53, 1.34, -1.6, 1.0, 2.7], "optB88-vdW": [0.45, 1.23, -0.4, 2.0, 3.6], "RPBE": [0.38, 1.17, 0.3, 2.5, 4.1], "bonds_at_the_saddle": "C–C 2.09 Å", "log10_prefactor": 12.8}, {"step": "C2H2* → CHC* + H*", "rev-vdW-DF2": [-0.07, 0.68, 7.3, 8.3, 9.1], "r²SCAN+rVV10": [-0.15, 0.65, 7.6, 8.6, 9.4], "optB88-vdW": [-0.02, 0.73, 6.7, 7.9, 8.8], "RPBE": [-0.01, 0.74, 6.6, 7.8, 8.7], "bonds_at_the_saddle": "C–H 1.59 Å", "log10_prefactor": 14.3}, {"step": "CHC* → C2* + H*", "rev-vdW-DF2": [0.48, 1.31, 0.7, 2.9, 4.5], "r²SCAN+rVV10": [0.42, 1.31, 0.7, 2.9, 4.5], "optB88-vdW": [0.52, 1.35, 0.3, 2.6, 4.2], "RPBE": [0.55, 1.37, 0.0, 2.4, 4.0], "bonds_at_the_saddle": "C–H 1.60 Å", "log10_prefactor": 14.4}, {"step": "C* + N* → CN*", "times": "4", "rev-vdW-DF2": [0.95, 2.32, -10.8, -6.6, -3.6], "r²SCAN+rVV10": [1.06, 2.52, -13.0, -8.4, -5.1], "optB88-vdW": [0.9, 2.32, -10.9, -6.6, -3.6], "RPBE": [0.79, 2.24, -10.0, -5.8, -2.9], "bonds_at_the_saddle": "C–N 1.90 Å", "log10_prefactor": 13.8}, {"step": "CN* + H* → HCN*", "times": "4", "rev-vdW-DF2": [0.1, 0.85, 4.3, 5.9, 7.0], "r²SCAN+rVV10": [0.2, 0.9, 3.7, 5.4, 6.6], "optB88-vdW": [0.11, 0.86, 4.2, 5.8, 6.9], "RPBE": [0.16, 0.84, 4.4, 6.0, 7.1], "bonds_at_the_saddle": "C–H 1.47 Å", "log10_prefactor": 13.4}, {"step": "HCN* → HCN(g)", "times": "4", "rev-vdW-DF2": [2.05, 2.05, -4.6, -0.9, 1.7], "r²SCAN+rVV10": [2.3, 2.3, -7.3, -3.1, -0.2], "optB88-vdW": [1.86, 1.86, -2.7, 0.7, 3.1], "RPBE": [1.21, 1.21, 4.3, 6.4, 8.0], "log10_prefactor": 17.1}, {"step": "2 H* → H2*, with no saddle by assumption", "times": "5", "note": "Many starts of H2* fell apart as they relaxed on the learned potential PET-MAD, so the simulation lets it split and rejoin with no saddle, beside any path that has one. DFT didn't test that.", "reaction_energy_eV": {"rev-vdW-DF2": 0.71, "r²SCAN+rVV10": 0.77, "optB88-vdW": 0.67, "RPBE": 0.66}}, {"step": "H2* → H2(g)", "times": "5", "rev-vdW-DF2": [0.52, 0.52, 9.1, 9.9, 10.5], "r²SCAN+rVV10": [0.69, 0.69, 7.3, 8.5, 9.3], "optB88-vdW": [0.44, 0.44, 9.9, 10.6, 11.1], "RPBE": [0.28, 0.28, 11.6, 12.0, 12.3], "log10_prefactor": 14.5}, {"step": "Ru* → Ru(s)", "reaction_energy_eV": {"rev-vdW-DF2": -1.34, "r²SCAN+rVV10": -1.37, "optB88-vdW": -1.26, "RPBE": -1.24}}]}, {"dose": "N2H4", "sum": "3 N2H4(g) + C2* → 2 HCN(g) + 5 H2(g) + 4 N*", "steps": [{"step": "N2H4(g) → N2H4*", "times": "3", "rev-vdW-DF2": [-1.74, 0.0, 5.2, 5.1, 5.1], "r²SCAN+rVV10": [-1.91, 0.0, 5.2, 5.1, 5.1], "optB88-vdW": [-1.68, 0.0, 5.2, 5.1, 5.1], "RPBE": [-0.78, 0.0, 5.2, 5.1, 5.1]}, {"step": "N2H4* → 2 NH2*", "times": "3", "rev-vdW-DF2": [-1.65, 0.31, 10.5, 11.0, 11.3], "r²SCAN+rVV10": [-1.76, 0.4, 9.5, 10.2, 10.6], "optB88-vdW": [-1.67, 0.26, 11.0, 11.4, 11.7], "RPBE": [-1.59, 0.29, 10.7, 11.1, 11.4], "bonds_at_the_saddle": "N–N 1.89 Å", "log10_prefactor": 13.7}, {"step": "NH2* → NH* + H*", "times": "6", "rev-vdW-DF2": [-0.68, 0.69, 7.2, 8.2, 9.0], "r²SCAN+rVV10": [-0.77, 0.69, 7.2, 8.2, 9.0], "optB88-vdW": [-0.62, 0.75, 6.6, 7.7, 8.5], "RPBE": [-0.55, 0.79, 6.1, 7.3, 8.2], "bonds_at_the_saddle": "N–H 1.36 Å", "log10_prefactor": 14.3}, {"step": "NH* → H* + N*", "times": "6", "rev-vdW-DF2": [-0.18, 1.07, 3.3, 5.1, 6.3], "r²SCAN+rVV10": [-0.25, 1.1, 3.0, 4.8, 6.1], "optB88-vdW": [-0.13, 1.12, 2.9, 4.7, 6.0], "RPBE": [-0.15, 1.09, 3.2, 5.0, 6.2], "bonds_at_the_saddle": "N–H 1.44 Å", "log10_prefactor": 14.5}, {"step": "C2* + H* → CHC*", "rev-vdW-DF2": [-0.48, 0.82, 4.7, 6.3, 7.4], "r²SCAN+rVV10": [-0.42, 0.89, 4.1, 5.7, 6.9], "optB88-vdW": [-0.52, 0.83, 4.7, 6.3, 7.3], "RPBE": [-0.55, 0.82, 4.8, 6.3, 7.4], "bonds_at_the_saddle": "C–H 1.60 Å", "log10_prefactor": 13.5}, {"step": "CHC* → CH* + C*", "rev-vdW-DF2": [-0.3, 1.04, 2.1, 3.9, 5.3], "r²SCAN+rVV10": [-0.41, 1.07, 1.8, 3.7, 5.1], "optB88-vdW": [-0.32, 1.03, 2.2, 4.0, 5.4], "RPBE": [-0.26, 1.05, 2.0, 3.9, 5.2], "bonds_at_the_saddle": "C–C 2.12 Å", "log10_prefactor": 13.1}, {"step": "CH* → C* + H*", "rev-vdW-DF2": [0.05, 0.84, 5.2, 6.6, 7.6], "r²SCAN+rVV10": [-0.04, 0.82, 5.4, 6.8, 7.8], "optB88-vdW": [0.11, 0.9, 4.6, 6.1, 7.2], "RPBE": [0.12, 0.9, 4.7, 6.2, 7.2], "bonds_at_the_saddle": "C–H 1.62 Å", "log10_prefactor": 14.1}, {"step": "C* + N* → CN*", "times": "2", "values": "as above"}, {"step": "CN* + H* → HCN*", "times": "2", "values": "as above"}, {"step": "HCN* → HCN(g)", "times": "2", "values": "as above"}, {"step": "2 H* → H2*, with no saddle by assumption", "times": "5", "values": "as above"}, {"step": "H2* → H2(g)", "times": "5", "values": "as above"}]}]}, "competing_reactions": {"fastest_steps_of_each_reactant_and_ligand": {"Ru(acac)2(CO)2*": [{"step": "Ru(acac)2(CO)2* → Ru(CH3C(O)CHC(CH2)O)(acac)(CO)2* + H*", "values": "as above"}, {"step": "Ru(acac)2(CO)2* → Ru(acac)2(CO)* + CO*", "rev-vdW-DF2": [-1.41, 0.1, 11.3, 11.6, 11.8], "r²SCAN+rVV10": [-1.51, 0.24, 9.8, 10.4, 10.8], "optB88-vdW": [-1.33, 0.02, 12.2, 12.3, 12.4], "RPBE": [-0.73, 0.04, 12.0, 12.2, 12.3], "bonds_at_the_saddle": "Ru–C 2.38 Å", "log10_prefactor": 12.5}, {"step": "Ru(acac)2(CO)2* → Ru(acac)(CO)2* + acac*", "note": "Its top is the highest of several saddles.", "rev-vdW-DF2": [-1.73, 0.7, 5.7, 7.0, 8.0], "r²SCAN+rVV10": [-1.67, 0.76, 5.0, 6.5, 7.6], "optB88-vdW": [-1.52, 0.62, 6.5, 7.7, 8.6], "RPBE": [-0.88, 0.78, 4.8, 6.3, 7.4], "bonds_at_the_saddle": "Ru–O 2.09 Å", "log10_prefactor": 13.2}, {"step": "Ru(acac)2(CO)2* → Ru(acac)2(CO)2(g)", "rev-vdW-DF2": [2.88, 2.88, -10.0, -4.5, -0.7], "r²SCAN+rVV10": [3.7, 3.7, -18.8, -11.7, -6.8], "optB88-vdW": [2.76, 2.76, -8.8, -3.5, 0.2], "RPBE": [-0.52, 0.0, 13.0, 13.1, 13.1], "log10_prefactor": 20.8}], "N2H4*": [{"step": "acac* + N2H4* → Hacac* + NH2NH*", "rev-vdW-DF2": [-0.15, 0.17, 11.8, 11.8, 11.9], "r²SCAN+rVV10": [-0.14, 0.23, 11.1, 11.3, 11.4], "optB88-vdW": [-0.13, 0.14, 12.0, 12.0, 12.0], "RPBE": [-0.13, 0.25, 10.8, 11.1, 11.2], "bonds_at_the_saddle": "N–H 1.43 Å, O–H 1.16 Å", "log10_prefactor": 13.3}, {"step": "N2H4* → 2 NH2*", "values": "as above"}, {"step": "N2H4* → NH2NH* + H*", "rev-vdW-DF2": [-0.74, 0.86, 6.3, 7.6, 8.4], "r²SCAN+rVV10": [-0.81, 0.93, 5.6, 7.0, 7.9], "optB88-vdW": [-0.68, 0.9, 5.9, 7.2, 8.2], "RPBE": [-0.61, 0.92, 5.7, 7.1, 8.0], "bonds_at_the_saddle": "N–H 1.53 Å", "log10_prefactor": 15.1}, {"step": "N2H4* → N2H4(g)", "rev-vdW-DF2": [1.74, 1.74, -0.6, 2.4, 4.5], "r²SCAN+rVV10": [1.91, 1.91, -2.5, 0.9, 3.2], "optB88-vdW": [1.68, 1.68, 0.0, 2.9, 5.0], "RPBE": [0.78, 0.78, 9.5, 10.8, 11.7], "log10_prefactor": 17.7}], "acac*": [{"step": "acac* → CH3C(O)CHC(CH2)O* + H*", "rev-vdW-DF2": [-0.54, 0.24, 12.0, 12.2, 12.4], "r²SCAN+rVV10": [-0.72, 0.12, 13.0, 13.1, 13.1], "optB88-vdW": [-0.45, 0.34, 11.0, 11.4, 11.7], "RPBE": [-0.41, 0.34, 11.0, 11.4, 11.7], "bonds_at_the_saddle": "C–H 1.43 Å", "log10_prefactor": 14.4}, {"step": "acac* + N2H4* → Hacac* + NH2NH*", "values": "as above"}], "CO*": [{"step": "CO* → CO(g)", "values": "as above"}, {"step": "CO* → C* + O*", "rev-vdW-DF2": [-0.25, 2.03, -8.7, -5.1, -2.5], "r²SCAN+rVV10": [-0.44, 2.07, -9.1, -5.4, -2.8], "optB88-vdW": [-0.18, 2.13, -9.8, -5.9, -3.2], "RPBE": [0.21, 2.42, -12.9, -8.5, -5.4], "bonds_at_the_saddle": "C–O 1.77 Å", "log10_prefactor": 12.8}]}, "the_precursor_alone": {"about": "One dose and purge of the precursor on the clean face at 400 °C, in rev-vdW-DF2's simulation.", "gases_given_off_less_taken_up_per_nm2": {"H2(g)": 13, "CO(g)": 11, "Ru(acac)2(CO)2(g)": -1.9}, "left_on_each_nm2": {"C2*": 5.2, "C*": 0.55, "CHC*": 0.12, "CH*": 0.067}, "one_of_its_routes": "Ru(acac)2(CO)2(g) → Ru(s) + 6 CO(g) + 7 H2(g) + 3 C2*", "steps": [{"step": "Ru(acac)2(CO)2(g) → Ru(acac)2(CO)2*", "values": "as above"}, {"step": "Ru(acac)2(CO)2* → Ru(CH3C(O)CHC(CH2)O)(acac)(CO)2* + H*", "values": "as above"}, {"step": "Ru(CH3C(O)CHC(CH2)O)(acac)(CO)2* → Ru(acac)(CO)2* + CH3C(O)CHC(CH2)O*", "values": "as above"}, {"step": "Ru(acac)(CO)2* → Ru(acac)(CO)* + CO*", "values": "as above"}, {"step": "Ru(acac)(CO)* → Ru(acac)* + CO*", "values": "as above"}, {"step": "Ru(acac)* → Ru(CH3C(O)CHC(CH2)O)* + H*", "values": "as above"}, {"step": "Ru(CH3C(O)CHC(CH2)O)* → Ru* + CH3C(O)CHC(CH2)O*", "values": "as above"}, {"step": "CH3C(O)CHC(CH2)O* → CH2C(O)CHC(CH2)O* + H*", "times": "2", "values": "as above"}, {"step": "CH2C(O)CHC(CH2)O* → CH2C(O)CHC(CH)O* + H*", "times": "2", "values": "as above"}, {"step": "CH2C(O)CHC(CH)O* → CH2C(O)CHC(C)O* + H*", "times": "2", "values": "as above"}, {"step": "CH2C(O)CHC(C)O* → CH2C(CH)O* + CCO*", "times": "2", "values": "as above"}, {"step": "CH2C(CH)O* → CH2C(C)O* + H*", "times": "2", "values": "as above"}, {"step": "CH2C(C)O* → CCO* + CH2*", "times": "2", "values": "as above"}, {"step": "CCO* → CO* + C*", "times": "4", "values": "as above"}, {"step": "CO* → CO(g)", "times": "6", "values": "as above"}, {"step": "CH2* → CH* + H*", "times": "2", "values": "as above"}, {"step": "Ru* → Ru(s)", "values": "as above"}, {"step": "CH* + C* → CHC*", "times": "3", "rev-vdW-DF2": [0.3, 1.35, -1.4, 1.1, 2.9], "r²SCAN+rVV10": [0.41, 1.48, -2.8, 0.0, 1.9], "optB88-vdW": [0.32, 1.36, -1.5, 1.1, 2.8], "RPBE": [0.26, 1.31, -0.9, 1.5, 3.2], "bonds_at_the_saddle": "C–C 2.12 Å", "log10_prefactor": 13.0}, {"step": "CHC* → C2* + H*", "times": "3", "values": "as above"}, {"step": "C* + H* → CH*", "rev-vdW-DF2": [-0.05, 0.79, 4.9, 6.4, 7.5], "r²SCAN+rVV10": [0.04, 0.86, 4.2, 5.8, 7.0], "optB88-vdW": [-0.11, 0.79, 5.0, 6.4, 7.5], "RPBE": [-0.12, 0.78, 5.1, 6.6, 7.6], "bonds_at_the_saddle": "C–H 1.62 Å", "log10_prefactor": 13.4}, {"step": "2 H* → H2*, with no saddle by assumption", "times": "7", "values": "as above"}, {"step": "H2* → H2(g)", "times": "7", "values": "as above"}]}, "by_thermodynamics": {"about": "Each reactant's most favourable overall reaction by itself or with the film, whatever its rate, among the calculated solids and this network's gases, by rev-vdW-DF2's free energy at 300 °C.", "Ru(acac)2(CO)2": {"reaction": "Ru(acac)2(CO)2(g) → Ru(s) + 11/2 C(s) + 3 CO2(g) + 7/2 CH4(g)", "electronic energy, and free energy at 200, 300 and 400 °C with each gas at 1 bar, in eV": {"rev-vdW-DF2": [-3.04, -6.67, -7.35, -8.02], "r²SCAN+rVV10": [-2.85, -6.47, -7.16, -7.82], "optB88-vdW": [-2.87, -6.49, -7.18, -7.85], "RPBE": [-3.36, -6.99, -7.67, -8.34]}, "agreement": "The functionals agree on the sign at 300 °C, where they differ by up to 0.51 eV, or 7% of its mean size."}, "N2H4": {"reaction": "N2H4(g) → 2 H2(g) + N2(g)", "electronic energy, and free energy at 200, 300 and 400 °C with each gas at 1 bar, in eV": {"rev-vdW-DF2": [-0.21, -1.88, -2.13, -2.38], "r²SCAN+rVV10": [-0.06, -1.73, -1.98, -2.23], "optB88-vdW": [-0.34, -2.0, -2.25, -2.51], "RPBE": [-0.4, -2.07, -2.32, -2.57]}, "agreement": "The functionals agree on the sign at 300 °C, where they differ by up to 0.34 eV, or 16% of its mean size."}}, "decomposition_in_the_gas": {"method": "Single points in Gaussian bases in our DFT code, on PBE0-D3(BJ) structures, for the single steps that a search with the learned potential OrbMol-v2 found likeliest. Saddles have transition-state theory's rates, and bonds that break without one a ceiling, from rejoining at every collision. The rates are for 10 Pa of the vapour in 100 Pa of N2, and are forward ones alone, so less is lost where the products rejoin. Surfaces, chains and routes of several steps aren't counted, and can be far faster. Against 5 measured rates of silanes' and aluminium alkyls' eliminations at high pressure, the rates were off by a mean factor of 18.1 in ωB97M-V, 19.8 in PBE0-D3(BJ) and 86.0 in r²SCAN-D4. As free-energy barriers, in ωB97M-V, 8 differences between them of over 0.2 eV (0.68 on average) were 29% off, and 100% had the right sign. So ωB97M-V missed our pass mark (tenfold, with differences under 50% off and 85% right in sign). No transition metal's rate was checked, nor the slowing at low pressure. These rates aren't in the simulation.", "Ru(acac)2(CO)2": {"fastest_at_400_°C": "Ru(acac)2(CO)2 → Ru(acac)2(CO) + CO", "log10 of a ceiling on the calculated channels' forward rate per second at 200, 300 and 400 °C": {"ωB97M-V": [0.8, 3.8, 5.8], "PBE0-D3(BJ)": [-1.2, 2.2, 4.5], "r²SCAN-D4": [-3.8, 0.0, 2.6], "ωB97M(2)": [-1.1, 2.2, 4.6], "CCSD(T)": [-0.4, 2.8, 5.1]}}, "N2H4": {"fastest_at_400_°C": "N2H4 → 2 NH2", "doubts": ["The total lacks N2H4 → NHNH + H2, which has no rate but may be faster."], "log10 of a ceiling on the calculated channels' forward rate per second at 200, 300 and 400 °C": {"ωB97M-V": [-16.7, -11.6, -8.0], "PBE0-D3(BJ)": [-16.1, -11.1, -7.6], "r²SCAN-D4": [-13.5, -9.0, -5.9], "ωB97M(2)": [-16.8, -11.7, -8.1], "CCSD(T)": [-15.6, -10.7, -7.3]}}}}, "simulated_growth": {"about": "Simulated every 25 °C. Growth is the metal's atoms a nm² in the last cycle, and counts from 0.15. It's unlimited, as in chemical vapour deposition, if it's over 30 or if a dose of the precursor by itself still deposits over a quarter as much after 200 to 1,900 s of it, on the shared steps, which lack any traps or routes that this cycle's add. That deposit may then still be changing, by tenfold or more. What one reactant deposits otherwise is named at about that share, and etching is a net loss of the metal. Such rates assume an endless supply of gas. Self-limited growth needn't be saturated, since the cycle may clear the residues that stop a reactant by itself. A window is where growth is self-limited, the metal's share of the deposit is within 9 at.% of the film's, the precursor doesn't go on depositing with its residues, and no foreign solid is named. One is named only if it's favoured at the end of every dose (in unlimited growth, of the precursor's), among the elements and the incomplete set of compounds, nearly all binary, that were calculated. The face also has to hold over one atom a nm² of each of its foreign elements, even if only in whole ligands, so a solid may be favoured within a window too. Of several, the one that gains most for each of its atoms is named, though another may be more stable. All four functionals put every checked deposition from a halide, a carbonyl or RuO4 too far uphill, by about half of its enthalpy's mean size, so a lack of growth, or etching, may be false even where they agree.", "doubt": "The precursor's carbon has no sink in the model's main runs, so any that stays shuts the face, and limits the growth by assumption. A lack of deposition by the precursor alone, or a window's upper end, is therefore no sign that it's stable. In the other limit, if its carbon can also become graphite with no barrier, which may be too easy, the precursor alone first goes on depositing at 175 °C in rev-vdW-DF2. Only bare C atoms and chains become graphite, so any other fragments can jam the face, and delay that by over 100 K. Whether rev-vdW-DF2 has a window rests on which adsorbates are assumed to crowd each other.", "rev-vdW-DF2": {"outcomes": {"50 to 225 °C": "no growth of Ru, with solid C favoured", "250 to 275 °C": "self-limited growth, with solid C favoured", "300 to 650 °C": "self-limited growth"}, "°C": [100, 150, 200, 250, 300, 350, 400], "Ru in a cycle": [0, 0, 0.0076, 0.25, 2.0, 2.1, 2.2], "Ru from the precursor alone, with no sink for its carbon": [0, 0, 0, 0, 0, 0, 0], "Ru from the precursor alone, if its residues can form solids, and its carbon graphite, with no barrier": [0, 0.061, 2.5, 49, 460, 2900, 14000], "C left in broken ligands by its first dose": [12, 14, 18, 14, 12, 12, 11], "at_225_°C_where_the_cycles_give_no_growth": {"left_on_each_nm2": {"N*": 8.1, "CH*": 6.1, "CHC*": 2.9, "NH*": 0.48}, "most_limiting_step": "C* + N* → CN*, in the dose and purge of N2H4. Its barrier on the bare face is 2.32 eV. Made ten times faster both ways, it raises the growth a few cycles later from 0.054 to 0.22, the most of 31 tried that pile up no residue. Over the last 20 of 200 more cycles the mean growth is 0.22 with that haste, and 0.054 without."}}, "r²SCAN+rVV10": {"outcomes": {"50 to 275 °C": "no growth of Ru, with solid C favoured", "300 to 325 °C": "self-limited growth, with solid C favoured", "350 to 650 °C": "self-limited growth"}, "°C": [100, 150, 200, 250, 300, 350, 400], "Ru in a cycle": [0, 0, 0, 0.017, 0.54, 2.0, 2.1], "Ru from the precursor alone, with no sink for its carbon": [0, 0, 0, 0, 0, 0, 0], "Ru from the precursor alone, if its residues can form solids, and its carbon graphite, with no barrier": [0, 0.011, 0.47, 11, 160, 1400, 8300], "C left in broken ligands by its first dose": [13, 12, 16, 16, 12, 12, 12], "at_275_°C_where_the_cycles_give_no_growth": {"left_on_each_nm2": {"N*": 7.7, "CH*": 4.1, "CHC*": 3.2, "NH*": 0.84}, "most_limiting_step": "C* + N* → CN*, in the dose and purge of N2H4. Its barrier on the bare face is 2.52 eV. Made ten times faster both ways, it raises the growth a few cycles later from 0.14 to 0.59, the most of 26 tried that pile up no residue. Over the last 20 of 200 more cycles the mean growth is 0.58 with that haste, and 0.14 without."}}, "optB88-vdW": {"outcomes": {"50 to 225 °C": "no growth of Ru, with solid C favoured", "250 to 275 °C": "self-limited growth, with solid C favoured", "300 to 650 °C": "self-limited growth"}, "°C": [100, 150, 200, 250, 300, 350, 400], "Ru in a cycle": [0, 0, 0.02, 0.52, 2.0, 2.1, 2.2], "Ru from the precursor alone, with no sink for its carbon": [0, 0, 0, 0, 0, 0, 0], "Ru from the precursor alone, if its residues can form solids, and its carbon graphite, with no barrier": [0, 0.21, 8.0, 130, 960, 4900, 22000], "C left in broken ligands by its first dose": [12, 15, 17, 12, 12, 11, 11], "at_225_°C_where_the_cycles_give_no_growth": {"left_on_each_nm2": {"N*": 7.9, "CH*": 3.8, "CHC*": 3.1, "C*": 0.38}, "most_limiting_step": "C* + N* → CN*, in the dose and purge of N2H4. Its barrier on the bare face is 2.32 eV. Made ten times faster both ways, it raises the growth a few cycles later from 0.13 to 0.49, the most of 29 tried that pile up no residue. Over the last 20 of 200 more cycles the mean growth is 0.49 with that haste, and 0.13 without."}}, "RPBE": {"outcomes": {"50 to 650 °C": "no growth of Ru"}, "°C": [100, 150, 200, 250, 300, 350, 400], "Ru in a cycle": [0, 0, 0, 0, 0, 0, 0], "Ru from the precursor alone, with no sink for its carbon": [0, 0, 0, 0, 0, 0, 0], "Ru from the precursor alone, if its residues can form solids, and its carbon graphite, with no barrier": [0, 0, 0, 0, 0, 0, 0], "C left in broken ligands by its first dose": [0, 0, 0, 0, 0, 0, 0], "at_400_°C_where_the_cycles_give_no_growth": {"left_on_each_nm2": {"N*": 6.0}, "most_limiting_step": "Ru(acac)2(CO)2* → Ru(CH3C(O)CHC(CH2)O)(acac)(CO)2* + H*, in the dose and purge of Ru(acac)2(CO)2. Its barrier on the bare face is 0.06 eV. Made ten times faster both ways, it raises the growth a few cycles later from 1.2e-07 to 2.2e-07, the most of 47 tried that pile up no residue. Over the last 20 of 200 more cycles the mean growth is 2.2e-07 with that haste, and 1.2e-07 without."}}, "rev-vdW-DF2, if every adsorbate crowds every other": {"50 to 175 °C": "no growth of Ru, with solid C favoured", "200 to 425 °C": "no growth of Ru", "450 to 650 °C": "self-limited growth"}}, "one_simulated_cycle": {"about": "Cycle 3 of rev-vdW-DF2's simulation at 350 °C, on each nm². Only the largest amounts are given.", "doses": [{"dose": "Ru(acac)2(CO)2", "gases_given_off_less_taken_up": {"CO(g)": 13, "H2(g)": 11, "HCN(g)": 5.8, "Ru(acac)2(CO)2(g)": -2.1, "N2(g)": 0.0061}, "left_after_its_purge": {"N*": 5.7, "C2*": 4.1, "C*": 1.1, "CHC*": 0.56, "CH*": 0.28}}, {"dose": "N2H4", "gases_given_off_less_taken_up": {"H2(g)": 83, "N2H4(g)": -45, "N2(g)": 35, "HCN(g)": 6.8, "NHNH(g)": 4.4}, "left_after_its_purge": {"N*": 7.7, "CN*": 3.9}}]}, "simulated_window_up_to_400_°C": {"rev-vdW-DF2": "300 to 400 °C", "r²SCAN+rVV10": "350 to 400 °C", "optB88-vdW": "300 to 400 °C", "RPBE": "none", "agreement": "The functionals disagree on whether there is one.", "rev-vdW-DF2, if every adsorbate crowds every other": "none", "what the precursor's own deposition leaves of each window if its carbon can also become graphite with no barrier": {"rev-vdW-DF2": "none", "r²SCAN+rVV10": "none", "optB88-vdW": "none"}, "caveat": "Within rev-vdW-DF2's window, a long dose of the precursor by itself favours solid C. It might go on decomposing on that solid, which the model can't show, so a real window may end far lower.", "solids_within_a_cycle": "At 350 °C rev-vdW-DF2 favours solid C after Ru(acac)2(CO)2, by 0.90 eV an atom. The model keeps such atoms on top, for another dose to remove, so a real film may be less pure, or that solid.", "self-limited growth, without the window's other conditions": {"rev-vdW-DF2": "250 to 400 °C", "r²SCAN+rVV10": "300 to 400 °C", "optB88-vdW": "250 to 400 °C", "RPBE": "none"}}}